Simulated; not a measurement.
{"formula": "IrSi3", "space_group": "P6_3mc", "property": "sound speeds, the Debye temperature, and rough estimates of the thermal conductivity", "method": {"name": "Christoffel's equation for sound, starting from the crystal as relaxed in r²SCAN", "program": "dft", "in_general": "The elastic constants, from strained cells in the ground state's own method, give the speeds and the Debye temperature. Cahill's model gives the conductivity of a glass, and Slack's formula a rough one for the crystal, with no scattering calculated and the anharmonicity guessed from Poisson's ratio. In our test on 51 measured crystals, with r²SCAN's elastic constants, Slack's was typically off by a factor of 2.6, either way. The ground state's own program gives the stresses. Our own scripts fit the elastic constants to them, and apply the published formulas."}, "caution": "Some of these results are doubtful; see the notes after them.", "structure": {"cell": {"a": 4.729, "c": 6.391}, "sites": [["Ir", "2b", "1/3", "2/3", 0], ["Si", "6c", 0.1676, 0.8324, 0.327]], "relaxed_in": "r²SCAN", "starting_structure": "a calculated one from the Materials Project"}, "values": {"longitudinal_sound_speed_of_a_polycrystal_in_km/s": null, "shear_sound_speed_of_a_polycrystal_in_km/s": null, "Debye_mean_of_the_sound_speeds_in_km/s": null, "highest_sound_speed_in_any_direction_in_km/s": null, "lowest_sound_speed_in_any_direction_in_km/s": null, "acoustic_impedance_of_a_polycrystal_in_MRayl": null, "Debye_temperature_from_the_elastic_constants_in_K": null, "least_lattice_thermal_conductivity_at_300_K_by_Cahill's_model_in_W/(m_K)": null, "lattice_thermal_conductivity_at_300_K_by_Slack's_formula_in_W/(m_K)": null}, "notes_on_the_results": {"notes": ["Sound, from the elastic constants by the DFT code's r²SCAN: there are no speeds to give.", "Stiffness: a strain of about 2% moves atoms by up to 0.30 Å, too far for the stresses to be taken as linear in it, so there are no reliable elastic constants. The crystal is very soft along that motion, or unstable. Atoms of the site Si move furthest, one of them roughly along [011], under the strain ε₁ = −0.5%, ε₂ = −1.5%, ε₄ = −1.5%, ε₅ = +2.6%, ε₆ = −1.7% (x along a and y in the plane of a and b).", "A linear fit to the stresses all the same gives, in GPa, C₁₁ = 64.1, C₁₂ = 377, C₁₃ = 59.2, C₃₃ = 193, C₄₄ = 17.0 (atoms relaxed under strains of about 2%, x along a and y in the plane of a and b). By those the crystal would be mechanically unstable. These numbers may be far off, and don't count as results."]}, "run_times": {"this_calculation": ["r²SCAN relaxation in a fixed cell for the elastic constants, 4 runs (8 atoms, 2,156 k-points): from 18 s (5 steps) to 10 min (15 steps) on 16 vCPUs, summing to 15 min."]}}